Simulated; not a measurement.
{"formula": "Sc5Ni2Sb", "space_group": "I4/mcm", "property": "plasma frequency and Fermi velocity", "method": {"name": "r²SCAN", "program": "The DFT code and BoltzTraP2 26.3.1", "known_error": "In our tests on 28 metals, its plasma frequencies missed the measured ones by 13% in the median and were mostly too high, most of all in the magnets Fe and FeSn, at 1.7 and 2.6 times the measured."}, "notes": ["BoltzTraP2 interpolated the bands from 1195 irreducible k-points. The sums over the Fermi surface are at 300 K, without spin–orbit coupling. The plasma frequency is Drude's, unscreened. All electrons are taken to have one mean free path λ, which isn't calculated. Correlations that make electrons heavier are left out.", "These are the figures of the magnetic order that is given, and can change much with that order."], "caution": "The crystal's structure or ground state is in some doubt; see the notes after the results.", "values": {"plasma_frequency_eV": 1.81, "rms_fermi_velocity_1e5_m_per_s": 1.85, "resistivity_times_mean_free_path_1e-16_ohm_m2": 30.1, "lowest_plasma_frequency_eV": 1.63, "highest_plasma_frequency_eV": 2.13, "resistivity_times_mean_free_path_along_best_axis_1e-16_ohm_m2": 23.9, "resistivity_times_mean_free_path_along_worst_axis_1e-16_ohm_m2": 34.6, "spin_polarisation_of_current_percent": 0}, "structure": {"cell": {"a": 7.128, "c": 12.485}, "sites": [["Sc", "4c", 0, 0, 0], ["Sc", "16l", 0.1556, 0.6556, 0.137], ["Ni", "8h", 0.3683, 0.8683, 0], ["Sb", "4a", 0, 0, 0.25]], "relaxed_in": "r²SCAN", "starting_structure": "a calculated one, made by putting other elements into a structure from the Materials Project or the Crystallography Open Database and relaxing it with the learned potential PET-OMat"}, "ground_state": {"method": "r²SCAN", "program": "dft", "energy_above_hull_meV_per_atom": 15, "magnetic_order": "ferromagnetic", "kind_of_order_is_decided_in_this_method": false}, "notes_on_the_results": {"notes": ["The plasma frequency is 1.63 eV in the ab plane and 2.13 along c, with a root mean square of 1.81.", "The resistivity times λ is 34.6 × 10⁻¹⁶ Ω m² in the ab plane and 23.9 along c, with a harmonic mean of 30.1.", "The mean plasma frequency is 1.28 eV for the majority spin and 1.28 eV for the minority spin, which add in squares. In these sums the two spins have 0.46 and 0.27 states per eV and atom, with root-mean-square velocities of 1.65 and 2.13 × 10⁵ m/s. With one relaxation time, the current's spin polarisation is 0%.", "The remaining notes are on the crystal's structure and ground state.", "The magnetic order is undecided, since the lowest states are too close to rank with confidence. DFT often gives a metal weak moments that the real one lacks, so this one's may not be real."]}, "run_times": {"this_property": ["r²SCAN single point with band energies, 11 runs (16 atoms, 288 k-points, spin-polarised): from 27 s (bands at 30 k-points) to 1.7 min (bands at 320 k-points) on 16 vCPUs (AMD EPYC), summing to 12 min.", "BoltzTraP2, band interpolation and Boltzmann transport, 5 runs (16 atoms): from 6 s (20 bands, 30 irreducible k-points) to 17 s (22 bands, 1,195 irreducible k-points) on 4 vCPUs (Intel Xeon), summing to 44 s.", "Together these used 3.2 vCPU-hours."]}}